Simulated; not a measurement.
{"formula": "NaMn(SO4)2", "space_group": "P-1", "property": "magnetic ground state among collinear orders", "method": {"name": "r²SCAN+U (U = 1.7 eV on Mn)", "program": "dft", "known_error": "On oxides and halides with a U in our tests, it told rightly whether a magnet has a net moment or is an antiferromagnet in 158 of 184, missed measured ordered moments by 0.3 μB on average, and gave an order to 10 of 11 that really have none. Its competing phases and elements may have used any of our builds. Put on one zero, their energies agreed within 0.13 meV per atom in nine of ten, but about one magnetic run in fifty ended in another state."}, "notes": ["The moments are spins alone, and a site's is that within a sphere whose radius is about 0.4 of its atom's shortest bond.", "In our tests on oxides, the gap in r²SCAN with a U missed measured ones by 0.5 eV on average, and was about as often too wide as too narrow."], "caution": "Some of these results are doubtful; see the notes after them.", "structure": {"cell": {"a": 4.654, "b": 4.823, "c": 7.108, "alpha": 86, "beta": 88.58, "gamma": 67.48}, "sites": [["Na", "1a", 0, 0, 0], ["Mn", "1b", 0, 0, 0.5], ["S", "2i", 0.3671, 0.3564, 0.2753], ["O", "2i", 0.2407, 0.2397, 0.4448], ["O", "2i", 0.2654, 0.6837, 0.2863], ["O", "2i", 0.2847, 0.2769, 0.099], ["O", "2i", 0.2815, 0.7835, 0.7059]], "relaxed_in": "r²SCAN+U (U = 1.7 eV on Mn)", "starting_structure": "a guess, made by putting other elements into another crystal's structure, and relaxing or resizing it with learned potentials"}, "values": {"magnetic_order": "ferromagnetic", "kind_of_order_is_decided_in_this_method": false, "net_moment_μB_per_formula_unit": 4.0, "magnetisation_T": 0.32, "site_moments_μB": {"Mn": 3.38}, "list_of_orders": [{"order": "parallel spins", "energy_meV_per_magnetic_atom": 0}, {"order": "spins opposed in none of the Mn–Mn pairs at 4.65 Å, none at 4.82 Å and all at 7.11 Å", "energy_meV_per_magnetic_atom": 0.0}, {"order": "spins opposed in half of the Mn–Mn pairs at 4.65 Å, half at 4.82 Å and none at 7.11 Å", "energy_meV_per_magnetic_atom": 1.6}, {"order": "spins opposed in all of the Mn–Mn pairs at 4.65 Å, all at 4.82 Å and none at 7.11 Å", "energy_meV_per_magnetic_atom": 3.1}]}, "ground_state": {"method": "r²SCAN+U", "program": "dft", "energy_above_hull_meV_per_atom": 0}, "notes_on_the_results": {"notes": ["By their coarse meshes of k-points, the list's energies can be several meV off.", "The magnetic order is undecided, since the lowest states are too close to rank with confidence. One of them has opposed spins and no net moment, and the values are for another.", "This is the lowest state found from nine collinear starts. The list's distances and energies, per Mn, are from rougher runs with fewer k-points, on the structure relaxed from parallel spins. With the full k-points, and relaxed only where that promised a gain, the best other state lies within 0.1 meV per Mn of it. In the rougher runs, an opposed order at +1.6 meV per Mn has a gap in r²SCAN+U that is 0.18 eV wider than parallel spins'. The list leaves out further states, from +3.1 up.", "The electrons with a U may settle in several states, and this is the lowest that a search found in this cell."]}}